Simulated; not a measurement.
{"formula": "KClO4", "space_group": "Pnma", "property": "the electronic and static permittivities, Born charges and optical vibrations at Γ", "method": {"name": "the dielectric response, starting from the crystal as relaxed in revPBE+D3", "program": "our DFT code", "run_in": "revPBE+D3", "as_run": ["Our DFT code calculated the response to a field and the vibrations at Γ by perturbation theory in revPBE+D3, for the relaxed crystal."], "by_quantity": ["birefringence: revPBE+D3, of the electrons alone, at long wavelengths; in size", "refractive index: revPBE+D3, of the electrons alone, at long wavelengths"], "in_general": "Perturbation theory gives the electronic permittivity and, except in most magnets, the Born charges. Where it can't take the ground state's functional, another stands in. Harmonic vibrations give the ions' part. Against measurements, r²SCAN's electronic permittivity was typically 5% off (HSE06's 2%), at worst 31% high or 66% low, and the top frequency 3%. Across 120 crystals, r²SCAN's static permittivity was typically 4% off below 20, and 21% above. Our DFT code gives the electrons' response and force constants. A repeat uses VASP. Our own scripts take slopes where runs give only forces or Berry phases, impose symmetry and sum rules, find the modes, and apply Gonze and Lee's formulas."}, "notes": ["Our DFT code calculated the response to a field and the vibrations at Γ by perturbation theory in revPBE+D3, for the relaxed crystal."], "values": {"electronic_permittivity": 2.18, "static_permittivity": 5.9, "refractive_index": 1.477, "birefringence": 0.005, "lowest_optical_vibration_at_Γ_in_cm⁻¹": 51, "highest_vibration_at_Γ_without_the_longitudinal_shift_in_cm⁻¹": 1139, "highest_vibration_at_Γ_with_the_longitudinal_shift_in_cm⁻¹": 1147}, "structure": {"cell": {"a": 8.969, "b": 5.772, "c": 7.379}, "sites": [["K", "4c", 0.1797, 0.25, 0.1634], ["Cl", "4c", 0.0692, 0.25, 0.6878], ["O", "4c", 0.1938, 0.25, 0.5589], ["O", "4c", 0.4269, 0.25, 0.9077], ["O", "8d", 0.0798, 0.0427, 0.804]], "relaxed_in": "revPBE+D3", "starting_structure": "a measured one from the Crystallography Open Database"}, "notes_on_the_results": {"notes": ["Electronic permittivity ε∞, with the ions held: 2.18 along a, 2.19 along b and 2.18 along c, with a mean of 2.18. Well below the gap and above the vibrations, the mean gives a refractive index of 1.477, and the birefringence is 0.005.", "Born charges in e, as means over directions: K +1.26, Cl +3.09, O1 −1.07 (principal values −1.77, −0.73 and −0.71), O2 −1.04 (principal values −1.82, −0.67 and −0.63), O3 −1.12 (principal values −1.88, −0.75 and −0.72).", "Static permittivity, with the ions free and the cell held: 5.30 along a, 6.98 along b and 5.52 along c, with a mean of 5.94. Of the 3.75 that the ions add to the mean, 0.92 comes from the vibration at 60 cm⁻¹ (kinetic energy 74% O and 23% K), 0.47 from that at 134 cm⁻¹ (57% K and 35% O) and 0.43 from that at 81 cm⁻¹ (67% O, 22% K and 11% Cl). The polar vibrations' mean frequency, weighted by what each adds and taken over inverse squares, is 82 cm⁻¹.", "Optical vibrations at Γ, without the longitudinal shift, run from 51 to 1139 cm⁻¹, and number 69. The lowest one's kinetic energy is 71% O and 23% Cl, and the highest one's 55% O and 45% Cl. With the field that a long polar wave brings, the highest frequency in any direction is 1147 cm⁻¹."]}, "run_times": {"this_calculation": ["Our DFT code, revPBE+D3 DFPT Γ-point phonons, permittivity and Born charges with their ground state (24 atoms, 24 k-points, further k-points of its own for the field's response): 21 s on 16 vCPUs (AMD EPYC)."]}}